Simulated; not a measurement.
{"formula": "Ni9ZnSb2", "space_group": "P4/mmm", "property": "relaxed structure and formation energy", "method": {"name": "r²SCAN", "program": "dft", "known_error": "On magnetic metals in our tests, it missed measured formation enthalpies by 0.08 eV per atom and volumes by 2% on average. Its competing phases and elements may have used any of our builds. Put on one zero, their energies agreed within 0.13 meV per atom in nine of ten, but about one magnetic run in fifty ended in another state."}, "notes": ["A learned potential took the relaxation's first steps, and DFT finished it. No distortion of lower symmetry was looked for, except any that an order of spins or orbitals brings, so the crystal may be unstable against one.", "The values with spin–orbit coupling rest on a further run, with no atom moved and the spins started along c. All the others leave it out.", "The hull is built from a list of measured and predicted phases of these elements, in the same method. Most of those were relaxed by a learned potential and then loosely by DFT, which in a few left the potential's cell as it was.", "In our tests the cohesive energies of 22 transition metals missed by 0.4 eV per atom on average, and a compound carries its elements' errors in proportion.", "The states at the Fermi level are averaged over about 0.1 eV.", "A label such as Ni1 counts that element's sites, in the structure's order.", "The formation energy is relative to ferromagnetic fcc Ni, hcp Zn and rhombohedral Sb.", "Our list of phases has no other structure of this formula, so none was compared.", "r²SCAN can give a metal moments that are too large, or that the real one lacks, and can choose the wrong order."], "caution": "Some of these results are doubtful; see the notes after them.", "values": {"formation_energy_eV_per_atom": -0.114, "energy_above_hull_meV_per_atom": 13, "cohesive_energy_eV_per_atom": 4.15, "band_gap_eV": 0.0, "states_at_fermi_level_per_eV_per_atom": 0.5, "unenhanced_sommerfeld_coefficient_mJ_per_K2_per_mol_of_atoms": 1.17, "density_g_per_cm3": 9.62, "volume_Å3_per_atom": 12.04, "magnetic_order": "ferromagnetic", "kind_of_order_is_decided_in_this_method": false, "net_moment_μB_per_formula_unit": 0.94, "formation_energy_with_spin_orbit_eV_per_atom": -0.112, "band_gap_with_spin_orbit_eV": 0.0, "states_at_fermi_level_with_spin_orbit_per_eV_per_atom": 0.5, "dimensions_of_bonding": 3, "is_polar": false, "nearest_neighbours_Å": {"Ni–Ni": 2.49, "Ni–Zn": 2.49, "Ni–Sb": 2.58}, "neighbours": {"Ni1": "8 Ni at 2.49 Å and 4 Zn at 2.59 Å [cuboctahedron]", "Ni2": "8 Ni (4 at 2.57 and 4 at 2.59 Å) and 4 Sb at 2.63 Å [cuboctahedron]", "Ni3": "8 Ni (4 at 2.57 and 4 at 2.64 Å) and 4 Sb at 2.59 Å [cuboctahedron]", "Ni4": "8 Ni (2 at 2.49, 4 at 2.59 and 2 at 2.64 Å), 2 Zn at 2.49 Å and 2 Sb at 2.58 Å [cuboctahedron]", "Zn": "12 Ni (8 at 2.49 and 4 at 2.59 Å) [cuboctahedron]", "Sb": "12 Ni (4 at 2.58, 4 at 2.59 and 4 at 2.63 Å) [cuboctahedron]"}, "shortest_distances_of_other_pairs_Å": {"Zn–Sb": 3.51, "Zn–Zn": 3.66, "Sb–Sb": 3.66}, "lowest_mixture_of_other_formulas": [{"formula": "Ni", "share_of_atoms": 0.5}, {"formula": "NiSb", "space_group": "P6_3/mmc", "share_of_atoms": 0.333, "formation_energy_eV_per_atom": -0.255, "structure_is_from": "the Materials Project"}, {"formula": "NiZn", "space_group": "P4/mmm", "share_of_atoms": 0.167, "formation_energy_eV_per_atom": -0.254, "structure_is_from": "the Materials Project"}], "energy_above_that_mixture_meV_per_atom": 13}, "structure": {"cell": {"a": 3.657, "c": 10.801}, "sites": [["Ni", "1a", 0, 0, 0], ["Ni", "2e", 0, 0.5, 0.5], ["Ni", "2g", 0, 0, 0.3326], ["Ni", "4i", 0, 0.5, 0.1565], ["Zn", "1c", 0.5, 0.5, 0], ["Sb", "2h", 0.5, 0.5, 0.3245]], "relaxed_in": "r²SCAN", "before_relaxation": {"source": "a calculated one from the Alexandria database", "space_group": "P4/mmm", "cell": {"a": 3.7, "c": 10.92}, "sites": [["Ni", "1a", 0, 0, 0], ["Ni", "2e", 0, 0.5, 0.5], ["Ni", "2g", 0, 0, 0.3329], ["Ni", "4i", 0, 0.5, 0.1578], ["Zn", "1c", 0.5, 0.5, 0], ["Sb", "2h", 0.5, 0.5, 0.3243]]}}, "notes_on_the_results": {"notes": ["The relaxed crystal is itself among the listed phases, one from Alexandria.", "The magnetic order is undecided, since the lowest states are too close to rank with confidence."]}, "run_times": {"relaxation_and_ground_state": ["The learned potential PET-OMat, first guess at the structure, which DFT may not use (12 atoms): 10 s on 4 vCPUs (AMD EPYC).", "r²SCAN single point, 10 runs (12 atoms): from 23 s (256 k-points, light settings) to 73 s (256 k-points, spin-polarised, light settings) on 4 vCPUs (Intel Xeon), summing to 7.3 min.", "r²SCAN single point, 6 runs (spin-polarised): from 20 s (12 atoms, 800 k-points) to 2.9 min (24 atoms, 400 k-points) on 16 vCPUs, summing to 6.3 min.", "r²SCAN relaxation, 3 runs (spin-polarised): from 18 s (12 atoms, 256 k-points, 5 steps) to 89 s (24 atoms, 400 k-points, 4 steps) on 16 vCPUs, summing to 2.2 min.", "r²SCAN single point, 3 runs (24 atoms, 128 k-points, spin-polarised, light settings): 57 to 84 s each on 16 vCPUs (AMD EPYC), summing to 3.6 min.", "r²SCAN single point with band energies (12 atoms, 800 k-points, bands at 156 k-points, spin-polarised): 31 s on 16 vCPUs (Intel Xeon).", "r²SCAN single point with density of states (12 atoms, 128 k-points, 1,024-point k-mesh for the density of states, spin-polarised): 22 s on 16 vCPUs (Intel Xeon).", "r²SCAN+SOC single point with density of states (12 atoms, 128 k-points, 1,024-point k-mesh for the density of states): 2.3 min on 16 vCPUs (Intel Xeon).", "Together these used 4.5 vCPU-hours."]}}